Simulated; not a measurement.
{"formula": "BaAlF5", "space_group": "P2_1", "property": "spontaneous polarisation and its reversal", "method": {"name": "r²SCAN, by the Berry phase along a path from a relaxed non-polar structure, at 0 K", "program": "The DFT code, with our own scripts for that structure, the path, the branch and the barrier", "known_error": "In our tests on 22 ferroelectric phases, the polarisation at 0 K was typically 28% from the one measured at finite temperature and usually too high, by half or more in all five with barriers under 5 meV per atom. At worst it was 6.6 times the measured one in SrBi₂Ta₂O₉ and 3.5 times in Sn₂P₂S₆, or 1.9 and 2.3 times other published values, which we took up only after seeing those misses. No measurement tests the barrier or the field."}, "notes": ["The polarisation by this route is the change from the reference, a non-polar structure halfway to the reversed crystal, on the one branch that the Berry phase follows over 7 points of a path from there to the crystal, which are interpolated and not relaxed. It is the charge that this route carries, and one that moves other atoms, or turns whole molecules, can give another size or the opposite sign.", "The reference was relaxed with its symmetry held, and is given with its own axes, origin and order of sites.", "The shifts of the crystal's sites run from the reference to the crystal, and are measured from the mean of the F atoms.", "The ideal field comes from the path's steepest slope of the energy against the polarisation, with the whole crystal turning over at once. Real crystals switch at far lower fields, by moving the walls between domains, if they don't break down first.", "Of six far references that were found, DFT was given only the two that a learned potential, PET-OMat, chose after relaxing each itself. No value here is the potential's.", "References were sought only in the crystal's primitive cell. An antipolar order that needs a larger cell wasn't tried, and could lie far lower, even below the crystal.", "The remaining notes are on the crystal's structure and ground state.", "A real form can lie above another if it is made at high pressure or temperature. DFT can also misrank two forms, as r²SCAN puts rutile above anatase, and hcp Co above bcc.", "The gap of a halide in r²SCAN is typically 25 to 35% too narrow, by our tests."], "caution": "Some of these results are doubtful; see the notes after them.", "structure": {"cell": {"a": 5.257, "b": 9.672, "c": 7.383, "beta": 91.17}, "sites": [["Ba", "2a", 0.0147, 0, 0.387], ["Ba", "2a", 0.4856, 0.3459, 0.1401], ["Al", "2a", 0.017, 0.6308, 0.0758], ["Al", "2a", 0.4745, 0.2356, 0.6311], ["F", "2a", 0.0128, 0.7593, 0.9019], ["F", "2a", 0.0475, 0.5141, 0.2585], ["F", "2a", 0.2, 0.2453, 0.7953], ["F", "2a", 0.2306, 0.5331, 0.9424], ["F", "2a", 0.2496, 0.0497, 0.0307], ["F", "2a", 0.2475, 0.252, 0.448], ["F", "2a", 0.2735, 0.7369, 0.5279], ["F", "2a", 0.2949, 0.7296, 0.1749], ["F", "2a", 0.4407, 0.0555, 0.6376], ["F", "2a", 0.4882, 0.4171, 0.6588]], "relaxed_in": "r²SCAN", "starting_structure": "a measured one from the Crystallography Open Database"}, "values": {"spontaneous_polarisation_μC_per_cm2": null, "switching_barrier_upper_bound_meV_per_atom": 190, "polar_well_depth_upper_bound_meV_per_atom": 17.1, "ideal_switching_field_upper_bound_MV_per_cm": 209, "polarisation_by_this_route_μC_per_cm2": 42.9, "its_components_along_the_axes_μC_per_cm2": {"b": 42.9}, "quanta_between_branches_μC_per_cm2": {"b": 41.3}, "shifts_along_the_polarisation_Å": {"Ba1": 0.36, "Ba2": 0.49, "Al1": 0.15, "Al2": 0.89, "F1": 0.47, "F2": -0.13, "F3": 0.1, "F4": 0.12, "F5": 0.56, "F6": -0.14, "F7": -0.01, "F8": -0.01, "F9": 0.31, "F10": -1.26}, "reference_band_gap_eV": 8.55, "reference_energy_above_the_crystal_meV_per_atom": 17.1, "reference_structure": {"space_group": "P2_1/c", "cell": {"a": 5.436, "b": 9.564, "c": 8.368, "beta": 119.7}, "sites": [["Ba", "4e", 0.1395, 0.166, 0.3911], ["Al", "4e", 0.476, 0.5142, 0.6694], ["F", "4e", 0.194, 0.1059, 0.0882], ["F", "4e", 0.194, 0.1089, 0.7332], ["F", "4e", 0.3315, 0.6376, 0.7533], ["F", "4e", 0.3553, 0.5815, 0.1163], ["F", "4e", 0.3622, 0.6018, 0.4441]]}}, "ground_state": {"method": "r²SCAN", "program": "dft", "energy_above_hull_meV_per_atom": 9, "magnetic_order": "none"}, "notes_on_the_results": {"notes": ["The polarisation is given as this route's and not as the crystal's, since the route carries so little charge for its barrier that a field is unlikely to drive it.", "The path has a hump, 40% of the way from the crystal to the reference. It may be far smaller or absent on a better path, and another route could be easier. Without the hump, the barrier would be the reference's own height.", "The path has a gap at every point that was calculated.", "The search went on to far references, which take a large shear, or a shift of over 1.2 Å for some atom or 0.56 Å as a root mean square. Their paths' values are printed only for comparison, since a real crystal may well not switch by so long a route.", "A far one, in space group Cmce, lies 45.6 meV per atom above the crystal. Its unrelaxed path's barrier is 213 meV per atom, and it carries 42.9 μC/cm².", "A far one, in space group P-1, lies 44.3 meV per atom above the crystal. Its unrelaxed path's barrier is 514 meV per atom, and it carries 39.7 μC/cm².", "The remaining notes are on the crystal's structure and ground state.", "The crystal lies 9 meV per atom above another structure of this formula, a measured one (COD 1000129) in space group P2_12_12_1."]}, "run_times": {"this_property": ["r²SCAN relaxation, 6 runs (28 atoms): from 8 s (24 k-points, 2 steps) to 32 s (30 k-points, 16 steps) on 16 vCPUs (AMD EPYC), summing to 1.7 min.", "r²SCAN single point, 3 runs (28 atoms): from 11 s (108 k-points) to 18 s (96 k-points) on 16 vCPUs (AMD EPYC), summing to 45 s.", "r²SCAN single point with band energies, 4 runs (28 atoms): from 12 s (30 k-points, bands at 29 k-points) to 24 s (30 k-points, bands at 107 k-points) on 16 vCPUs (AMD EPYC), summing to 69 s.", "r²SCAN single point with band energies, 2 runs (28 atoms): 17 s (24 k-points, bands at 5 k-points) and 19 s (32 k-points, bands at 4 k-points) on 4 vCPUs (AMD EPYC).", "r²SCAN single point with Berry-phase polarisation, 27 runs (28 atoms): from 11 s (60 k-points) to 20 s (75 k-points) on 16 vCPUs (AMD EPYC), summing to 7.2 min.", "r²SCAN single point with Berry-phase polarisation (28 atoms, 75 k-points): 25 s on 4 vCPUs (AMD EPYC).", "The learned potential PET-OMat, screening of polarisation-switching paths (28 atoms, 6 paths): 48 s on 4 vCPUs (AMD EPYC).", "Together these used 3.0 vCPU-hours."]}}